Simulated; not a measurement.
{"formula": "KFePdF6", "space_group": "P312", "property": "electric field gradients and quadrupole couplings", "method": {"name": "r²SCAN+U (U = 2.5 eV on Fe)", "program": "dft", "known_error": "In our tests on 74 crystals, none a known magnet or with a U, 83 quadrupole couplings lay typically 10% from the measured ones, but small ones can be far off, and in four salts with nearly degenerate d orbitals Fe's Mössbauer splittings were mostly 1.6 to 3 times too large."}, "notes": ["The gradients are for atoms at rest. Vzz is the tensor's principal value of largest size. A coupling is the size of eQVzz/h, for the isotope's tabulated quadrupole moment Q (Stone, IAEA, INDC(NDS)-0833, 2021).", "The gradients are those of the magnetic state, whose order, uneven filling of the orbitals or slight distortion can give a site a gradient or an asymmetry that the structure's symmetry forbids. Where it makes a site's atoms differ, the largest is given. An NQR line leaves out the hyperfine field of that order, which would split it.", "The remaining notes are on the crystal's structure and ground state.", "r²SCAN+U can choose the wrong magnetic order, or give one to a crystal that really has none."], "caution": "Some of these results are doubtful; see the notes after them.", "values": {"sites": {"K": {"Vzz_1e21_V_per_m2": -0.99, "asymmetry": 0.0, "Vzz_axis": "along c", "isotope": "39K", "quadrupole_coupling_size_MHz": 1.44, "highest_NQR_line_MHz": 0.72}, "Fe": {"Vzz_1e21_V_per_m2": 1.43, "asymmetry": 0.0}, "Pd": {"Vzz_1e21_V_per_m2": null}, "F": {"Vzz_1e21_V_per_m2": -7.05, "asymmetry": 0.92}}}, "structure": {"cell": {"a": 5.547, "c": 5.535}, "sites": [["K", "1a", 0, 0, 0], ["Fe", "1d", "1/3", "2/3", 0.5], ["Pd", "1f", "2/3", "1/3", 0.5], ["F", "6l", 0.0311, 0.3856, 0.3046]], "relaxed_in": "r²SCAN+U (U = 2.5 eV on Fe)", "starting_structure": "a calculated one from the Alexandria database"}, "ground_state": {"method": "r²SCAN+U", "program": "dft", "energy_above_hull_meV_per_atom": 35, "magnetic_order": "ferrimagnetic", "kind_of_order_is_decided_in_this_method": false}, "notes_on_the_results": {"notes": ["In 10²¹ V/m², Vzz comes out as +0.29 (asymmetry 0.00) at Pd. That isn't given as a value, since it's what is left of large parts that cancel, on which our codes have disagreed.", "Where the asymmetry is near 1, Vzz's sign and axis say little.", "The remaining notes are on the crystal's structure and ground state.", "The magnetic order is undecided, since the lowest states are too close to rank with confidence.", "The crystal has moments on Pd, which has no U, and in our tests on such compounds the gap in r²SCAN+U was typically a third of HSE06's."]}, "run_times": {"this_property": ["r²SCAN+U single point with electric field gradients (9 atoms, 392 k-points, spin-polarised): 67 s on 4 vCPUs (Intel Xeon)."]}}